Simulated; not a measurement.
{"formula": "SnPO3F", "space_group": "P2_1/c", "property": "point defect", "of": {"defect": "N on O's site", "site": ["O", "4e", 0.3138, 0.1948, 0.5387]}, "method": {"name": "r²SCAN+rVV10 supercell at one k-point, searched from several starting structures in PBEsol, relaxed in VASP, given its energies by single points in our DFT code, corrected for its size, and set against HSE06's band edges", "program": "VASP 6.6.1 for the supercells' structures, with our DFT code for their energies, our DFT code for the band edges and the permittivity, and pydefect 0.10.1 for the correction", "known_error": "Twenty-four acceptors' levels were 0.26 eV from measured ones on average, and mostly too deep; formation energies were 0.5 eV off for Schottky and Frenkel pairs, nearly all in halides, and a like calculation of neutral oxygen vacancies was 0.8 eV off. All those tests but the oxygen vacancies' had VASP's energies for the supercells, and not our DFT code's. The cells weren't relaxed again in our DFT code, which would usually change the energies only slightly. A capture's relaxation and emission peak are more sensitive to that."}, "notes": ["The remaining notes are on the crystal's structure and ground state.", "The gap in r²SCAN+rVV10 is typically 20 to 30% too narrow, by our tests."], "caution": "Some of these results are doubtful; see the notes after them.", "structure": {"cell": {"a": 4.623, "b": 12.443, "c": 6.099, "beta": 98.1}, "sites": [["Sn", "4e", 0.0289, 0.1249, 0.2655], ["P", "4e", 0.4029, 0.6483, 0.8419], ["O", "4e", 0.2132, 0.7302, 0.7071], ["O", "4e", 0.2401, 0.5752, 0.9829], ["O", "4e", 0.3138, 0.1948, 0.5387], ["F", "4e", 0.4998, 0.5718, 0.6614]], "relaxed_in": "r²SCAN+rVV10", "starting_structure": "a calculated one from the Materials Project"}, "values": {"host_band_gap_eV": 4.45, "stable_charges": [1, 0, -1], "transition_levels": [{"charges": "+1/0", "above_valence_band_eV": null, "below_conduction_band_eV": null}, {"charges": "0/-1", "above_valence_band_eV": null, "below_conduction_band_eV": null}], "formation_energy_with_fermi_level_at_valence_band_top_eV": {"+1": null, "0": 2.29, "-1": 3.33}, "formation_energy_with_fermi_level_in_mid_gap_eV": 1.1, "growth_for_these_energies": {"favours_the_defect": "most", "chemical_potentials_from_elements_at_0_K_eV": {"N": -1.03, "O": -3.3}, "in_equilibrium_with": ["N₂ gas at 1000 K and 1 bar", "solid SnP₂ (structure by analogy)", "solid SnF₂ from the Materials Project"]}, "unpaired_electrons": {"+1": null, "0": 1, "-1": 0}, "capture_of_a_carrier": {"charge_before": 0, "captures": "electron", "zero_phonon_line_eV": 3.42, "relaxation_energy_eV": 1.38, "mean_phonon_energy_meV": 61, "huang_rhys_factor": null, "classical_barrier_to_nonradiative_capture_eV": 0.76, "emission_peak_if_radiative_eV": 2.04, "emission_width_at_300_K_eV": 0.75}}, "ground_state": {"method": "r²SCAN+rVV10", "program": "our DFT code", "energy_above_hull_meV_per_atom": 0, "magnetic_order": "none"}, "notes_on_the_results": {"notes": ["Charges from +1 to −1 were calculated, in a supercell of 96 atoms whose images lie 10.3 Å apart. There, at one mean-value k-point, away from Γ, VASP relaxed eleven defect structures with PBEsol, and then, with r²SCAN+rVV10, the best at each charge that the defect held. A relaxation stops, often at its first step in the second functional, once it is predicted to gain under 4 meV more in the first or 8 meV in the second, and that gain is counted. One that runs out of steps may have up to 50 meV left. The size correction (after Kumagai and Oba) uses a static permittivity of 7.8 to 8.9 by axis. Of three sites it is on the one that is lowest at a charge of −1, by 0.22 and 0.31 eV in PBEsol. Its other charges were started only there, and on another site its levels may differ.", "Aligned by the mean electrostatic potential, HSE06's valence-band top lies 0.41 eV below r²SCAN+rVV10's, and its conduction-band bottom 0.37 eV above r²SCAN+rVV10's, whose gap is 3.67 eV with the supercell's settings. These values leave out spin–orbit coupling, which narrows the ground state's gap by 0.02 eV. Unless it is said below, a deep level stays put while those edges move, so its depth changes by that edge's shift.", "The formation energies and levels are from single points in our DFT code with r²SCAN+rVV10, at the same k-point, on the structures that VASP relaxed: the perfect cell's and the defect's at charges of +1, 0 and −1. The elements' energies are our DFT code's too, as the chemical potentials are. The structures, the spins, the orbitals that decide which states count and the relaxation that follows a capture are VASP's. So are r²SCAN's own gap and band edges above, and the energy by which the perfect crystal traps a carrier, which therefore compares only roughly with the energies here.", "At a charge of −1, it has 1 P at 1.57 Å and 2 Sn at 2.14 to 2.20 Å, where O had 1 P at 1.52 Å and 1 Sn at 2.16 Å, and one Sn atom has moved 0.7 Å towards the defect's site. At a charge of 0, with one unpaired electron and 67% of the atoms' spin on one Sn and one N, it has 1 P at 1.60 Å and 2 Sn at 2.16 Å, where O had 1 P at 1.52 Å and 1 Sn at 2.16 Å, and lies 0.3 Å off the site. At a charge of +1, it has 1 P at 1.61 Å and 2 Sn at 2.03 to 2.19 Å, where O had 1 P at 1.52 Å and 1 Sn at 2.16 Å, and one Sn atom has moved 1.1 Å towards the defect's site.", "At a charge of 0 the defect can capture an electron from the conduction-band bottom, which frees 3.42 eV. The atoms then move, by 7.5 amu^½ Å in mass-weighted distance, and give 1.38 eV to phonons, so the emission peaks at 2.04 eV. Of that relaxation, 0.36 eV is the correction for the cell's size, mostly for the ions' polarisation beyond it. The motion and its forces are only those within the cell. By the forces that set off that motion, the phonons' mean energy is 61 meV, and so the Huang–Rhys factor is 23. That makes the band 0.68 eV wide at half its height in the cold, and 0.75 eV at 300 K. The two states' parabolas cross 0.76 eV up, which is the classical barrier to capture without light. Any error in HSE06's gap passes into these energies. Stiff modes rule the phonons' mean energy, and far softer ones the atoms' motion, so that Huang–Rhys factor can't be trusted. The electron is taken from its band's edge, though by this method it first traps itself in this crystal, by 0.50 eV, which would lower the zero-phonon line by as much. In our tests in GaN, this method's emission peaks were 0.15 to 0.9 eV too low.", "F₂, N₂ and O₂ are taken as no richer than at 1000 K and 1 bar, and all else is at 0 K. With the Fermi level less than 1.13 eV below the conduction-band bottom its energy is below zero, so it would form until it had pushed the Fermi level back.", "By this method, the last hole at a charge of +1 is bound hardly more deeply, if at all, than one that traps itself in the perfect crystal, which gains 0.72 eV with its self-interaction avoided. So it may belong or pass to the host, and that charge may not be stable. Only the nearest neighbours are listed, so longer bonds may be left out. HSE06 often makes so wide a gap too narrow, by a few tenths of an eV or, in the widest, by over 2 eV, so levels may lie further from one edge or both than is given, and one just inside the true gap may be missed. The edges' error also passes into the formation energies of charged states, and of those with a shallow or localised carrier.", "With two or more holes, this defect may have a lower structure than the search found, since the atoms around it can then bond or move in more ways than were tried. So the values that this is likeliest to change aren't given, and the others are for the structures that were found."]}, "run_times": {"this_property": ["Our DFT code, r²SCAN single point (24 atoms, 24 k-points): 14 s on 4 vCPUs (AMD EPYC).", "Our DFT code, r²SCAN single point (24 atoms, 112 k-points): 11 s on 16 vCPUs (AMD EPYC).", "Our DFT code, r²SCAN single point with band energies, 3 runs (24 atoms): from 7 s (24 k-points, bands at 24 k-points) to 13 s (56 k-points, bands at 4 k-points) on 16 vCPUs (AMD EPYC), summing to 33 s.", "Our DFT code, HSE06 single point with band energies (24 atoms, 18 k-points, bands at 1 k-point): 2.1 min on 16 vCPUs (AMD EPYC).", "Our DFT code, r²SCAN DFPT Γ-point phonons, permittivity and Born charges with their ground state (24 atoms, 24 k-points, further k-points of its own for the field's response): 65 s on 16 vCPUs (AMD EPYC).", "pydefect, finite-size charge corrections, 12 runs: 2 to 4 s each on 4 vCPUs (AMD EPYC), summing to 36 s.", "Our DFT code, r²SCAN+rVV10 single point, 4 runs (96 atoms, 1 k-point): from 26 s to 75 s (spin-polarised) on 4 vCPUs (Intel Xeon), summing to 3.1 min.", "Our DFT code, r²SCAN+rVV10 single point with band energies (24 atoms, 56 k-points, bands at 4 k-points): 18 s on 4 vCPUs (Intel Xeon).", "Its runs, timed or not, include those on the perfect crystal, and any on an element, but not those behind its hull of competing phases."]}}